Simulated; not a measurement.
{"formula": "Ba6RhAs2Br3", "space_group": "C2/m", "property": "spin–orbit splittings at the band edges", "method": {"name": "r²SCAN with spin–orbit coupling", "program": "dft", "known_error": "In our tests on 11 semiconductors with no atom heavier than tellurium, r²SCAN's split-off energies were typically 5% under the measured ones (in Carrier and Wei, arXiv:cond-mat/0403409), while its gaps are usually too narrow, and its spin splittings have had only one test against measurement (Sakano et al., arXiv:1205.3005)."}, "notes": ["The bands, and so the gap, were made self-consistent with spin–orbit coupling, with no atom moved.", "The crystal has an inversion, which with time reversal keeps every level twofold, so no band's spins are split.", "Coordinates of k are in the reciprocal axes of the conventional cell.", "The remaining notes are on the crystal's structure and ground state.", "In our tests on compounds of Rh, Ir, Pd, Pt or Au with oxygen or a halogen, the gap in r²SCAN+rVV10 was typically 30 to 50% narrower than HSE06's, which may itself be too wide."], "structure": {"cell": {"a": 8.068, "b": 13.973, "c": 8.262, "beta": 109.03}, "sites": [["Ba", "4i", 0.2485, 0, 0.7859], ["Ba", "8j", 0.2318, 0.1602, 0.2148], ["Rh", "2a", 0, 0, 0], ["As", "4g", 0, 0.3334, 0], ["Br", "2d", 0, 0.5, 0.5], ["Br", "4h", 0, 0.1686, 0.5]], "relaxed_in": "r²SCAN+rVV10", "starting_structure": "a calculated one from the Alexandria database"}, "values": {"r²SCAN_gap_without_the_coupling_eV": 1.79, "r²SCAN_gap_with_the_coupling_eV": 1.77, "valence_top_at": "zone-boundary point k = (0.5, 0.5, 0)", "conduction_bottom_at": "near k = (0.5, 0, 0.29)", "valence_spin_splitting_meV": 0, "valence_spin_splitting_coefficient_α_eV_Å": 0, "conduction_spin_splitting_meV": 0, "conduction_spin_splitting_coefficient_α_eV_Å": 0}, "ground_state": {"method": "r²SCAN+rVV10", "program": "dft", "energy_above_hull_meV_per_atom": 0, "magnetic_order": "none"}, "notes_on_the_results": {"notes": ["Without the coupling, neither edge is a threefold level that lies clear of the other bands, so no split-off energy is given."]}, "run_times": {"this_property": ["r²SCAN single point, 2 runs (12 atoms): 7 s (3×3×3 k-mesh) and 24 s (100 k-points) on 4 vCPUs (AMD EPYC).", "r²SCAN single point with band energies, 3 runs (12 atoms, 3×3×3 k-mesh): from 9 s (bands at 51 k-points) to 14 s (bands at 108 k-points) on 16 vCPUs (AMD EPYC), summing to 37 s.", "r²SCAN+SOC single point with band energies (12 atoms, 3×3×3 k-mesh, with a search for the band edges over many further k-points): 25 s on 16 vCPUs (AMD EPYC).", "Together these used 19 vCPU-minutes."]}}